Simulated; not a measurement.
{"formula": "K5AuO2Se", "space_group": "P4/mmm", "property": "effective masses", "method": {"name": "r²SCAN+rVV10 without spin–orbit coupling or phonons, as the bare bands' conductivity masses, averaged over each edge's carriers at 300 K", "program": "The DFT code and BoltzTraP2 26.3.1", "known_error": "We have no test on bands as narrow as its holes', whose masses depend strongly on the functional, and whose real carriers often hop as small polarons, while in our tests the electrons' masses of 12 semiconductors were 8% off HSE06's."}, "notes": ["A carrier's mass is the harmonic mean over directions.", "The distance to the next band is the least at one k-point, among the states within 0.1 eV of the edge.", "Spin–orbit coupling on its heavy atoms can change the masses markedly.", "The remaining notes are on the crystal's structure and ground state.", "In our tests on compounds of Rh, Ir, Pd, Pt or Au with oxygen or a halogen, the gap in r²SCAN+rVV10 was typically 30 to 50% narrower than HSE06's, which may itself be too wide.", "With spin–orbit coupling a gap in r²SCAN+rVV10 is usually too narrow, so it needn't be nearer the real one than the gap without."], "values": {"electron_mass_mₑ": 0.96, "electron_masses_by_direction_mₑ": {"in the ab plane": 0.76, "along c": 2.1}, "electron_density_of_states_mass_mₑ": 1.6, "effective_density_of_conduction_states_at_300_K_per_cm3": 5.1e+19, "conduction_bottom_at": "X", "distance_to_the_next_conduction_band_eV": 2.23, "hole_mass_mₑ": 3.4, "hole_masses_by_direction_mₑ": {"in the ab plane": 2.8, "along c": 6.8}, "hole_density_of_states_mass_mₑ": 6.3, "effective_density_of_valence_states_at_300_K_per_cm3": 3.9e+20, "valence_top_at": "Z", "distance_to_the_next_valence_band_eV": 0.0}, "structure": {"cell": {"a": 5.237, "c": 9.073}, "sites": [["K", "1a", 0, 0, 0], ["K", "4i", 0, 0.5, 0.2501], ["Au", "1b", 0, 0, 0.5], ["O", "2g", 0, 0, 0.28], ["Se", "1c", 0.5, 0.5, 0]], "relaxed_in": "r²SCAN+rVV10", "starting_structure": "a calculated one from the Open Quantum Materials Database"}, "ground_state": {"method": "r²SCAN+rVV10", "program": "dft", "energy_above_hull_meV_per_atom": 0, "magnetic_order": "none"}, "notes_on_the_results": {"notes": ["Two bands meet at the valence top, to within 5 meV."]}, "run_times": {"this_property": ["r²SCAN+rVV10 single point with band energies (9 atoms, 36 k-points, bands at 30 k-points): 17 s on 4 vCPUs (Intel Xeon).", "r²SCAN+rVV10 single point with band energies, 4 runs (9 atoms, 36 k-points): from 8 s (bands at 320 k-points) to 13 s (bands at 153 k-points) on 16 vCPUs, summing to 44 s.", "BoltzTraP2, band interpolation and Boltzmann transport (9 atoms, 3 bands, 389 irreducible k-points): 5 s on 4 vCPUs (AMD EPYC).", "Together these used 13 vCPU-minutes."]}}